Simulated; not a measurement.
{"formula": "Cr7Te8", "space_group": "C2/m", "property": "band gap", "method": {"name": "HSE06, without phonons or spin–orbit coupling", "program": "dft", "known_error": "In our tests HSE06 and r²SCAN disagreed on which magnets are half-metals, as on Co₂MnSi and Co₂FeSi, and we have no test of one spin's gap against measurement."}, "notes": ["HSE06 exaggerates a metal's splitting of the spins, and can make a half-metal of one that really has no such gap, or no moments.", "The calculation keeps the crystal's symmetry, so it could miss a gap that needs orbitals or charges to order, or atoms to pair.", "The remaining notes are on the crystal's structure and ground state.", "r²SCAN can give a metal moments that are too large, or that the real one lacks, and can choose the wrong order.", "r²SCAN's large moments on Cr made several metals' volumes over 5% too large in our tests.", "r²SCAN puts the magnetic metals Cr, Fe and Co too low in energy beside many of their compounds, so this crystal's energy above the hull may be too high."], "structure": {"cell": {"a": 12.739, "b": 8.154, "c": 9.458, "beta": 131.83}, "sites": [["Cr", "2a", 0, 0, 0], ["Cr", "4f", 0.25, 0.25, 0.5], ["Cr", "4h", 0, 0.2679, 0.5], ["Cr", "4i", 0.2627, 0, 0.0079], ["Te", "4i", 0.036, 0, 0.3322], ["Te", "4i", 0.4529, 0, 0.6683], ["Te", "8j", 0.2138, 0.2452, 0.168]], "relaxed_in": "r²SCAN", "starting_structure": "a calculated one from the Alexandria database"}, "values": {"band_gap_eV": 0.0, "gap_of_one_spin_eV": 1.41}, "ground_state": {"method": "r²SCAN", "program": "dft", "energy_above_hull_meV_per_atom": 6, "band_gap_eV": 0.0, "band_gap_with_spin_orbit_eV": 0.0, "magnetic_order": "ferromagnetic"}, "notes_on_the_results": {"notes": ["It is a half-metal in HSE06: the minority spin has a gap of 1.41 eV, with the Fermi level about 0.4 eV above the gap's lower edge.", "In r²SCAN it is a half-metal too."]}, "run_times": {"this_property": ["HSE06 single point with band energies (15 atoms, 45 k-points, bands at 13 k-points, spin-polarised): 2.9 min on 16 vCPUs (Intel Xeon).", "HSE06 single point with band energies (15 atoms, 45 k-points, bands at 13 k-points, spin-polarised): 2.2 min on 32 vCPUs (Intel Xeon).", "PBEsol+U single point, 6 runs (15 atoms, 9 k-points, spin-polarised): 8 to 24 s each on 4 vCPUs (Intel Xeon), summing to 1.8 min.", "PBEsol+U search for the lowest filling of the orbitals (15 atoms, 9 k-points, spin-polarised, light settings): 21 s on 4 vCPUs (Intel Xeon).", "Together these used 2.1 vCPU-hours."]}}